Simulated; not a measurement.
{"formula": "Na3Np2SbTe6", "space_group": "C2/m", "property": "altermagnetism and spin splitting", "method": {"name": "r²SCAN+rVV10", "program": "dft", "known_error": "Its classing of a given order agreed with a second analysis for all 137 antiferromagnets in our tests, so it is as sure as the calculated order and structure."}, "notes": ["These values belong to the calculated collinear order, which may well not be the real one, and another order would have others.", "The values leave out spin–orbit coupling.", "The remaining notes are on the crystal's structure and ground state.", "A partly filled 5f shell has several states in r²SCAN, and a calculation can end in one that is up to 0.1 eV per atom above the lowest, with another gap and another ranking of the magnetic orders.", "The moments on neptunium are the spins alone, without the orbital moment, which opposes the spin and is usually as large or larger. The real moments on neptunium, and their order, may be quite different, or they may vanish.", "With moments on an open 5f shell, the gap in r²SCAN+rVV10 was typically one to two thirds of HSE06's in our tests, both without spin–orbit coupling, which may narrow them.", "With spin–orbit coupling a gap in r²SCAN+rVV10 is usually too narrow, so it needn't be nearer the real one than the gap without.", "r²SCAN+rVV10 can choose the wrong magnetic order, or give one to a crystal that really has none."], "caution": "The crystal's structure or ground state is in some doubt; see the notes after the results.", "values": {"is_altermagnet": false, "largest_spin_moment_within_a_sphere_μB": 3.85}, "structure": {"cell": {"a": 7.772, "b": 13.514, "c": 7.828, "beta": 109.44}, "sites": [["Na", "2a", 0, 0, 0], ["Na", "4g", 0, 0.3345, 0], ["Np", "4h", 0, 0.1662, 0.5], ["Sb", "2d", 0, 0.5, 0.5], ["Te", "4i", 0.2534, 0, 0.7377], ["Te", "8j", 0.242, 0.3373, 0.7389]], "relaxed_in": "r²SCAN+rVV10", "starting_structure": "a calculated one from the Alexandria database"}, "ground_state": {"method": "r²SCAN+rVV10", "program": "dft", "energy_above_hull_meV_per_atom": 7, "magnetic_order": "antiferromagnetic", "kind_of_order_is_decided_in_this_method": false}, "notes_on_the_results": {"notes": ["In the calculated order, spins are opposed in 1/3 of the Np–Np pairs at 4.50 Å. The real crystal's pattern can be another.", "It isn't an altermagnet, since a translation takes one spin's atoms to the other's, which makes the two spins' bands the same at every k-point. None of the orders that were searched is one.", "The remaining notes are on the crystal's structure and ground state.", "In its magnetic order, a distortion strains the crystal by up to 0.4% and shifts atoms by up to 0.01 Å, which is averaged out in the structure that is given.", "The ground state's band edges weren't searched for again with spin–orbit coupling, so its gap with that may be too wide.", "Its orders lie further apart than couplings of spins could put them, mostly by their fillings of the 5f orbitals, so the order is in doubt."]}}